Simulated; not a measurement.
{"film": "amorphous Ga₂O₃", "defect": "one added F", "series": "Added F atoms in amorphous Ga₂O₃, from site to site", "method": "Plane-wave PAW DFT in our DFT code, at the one k-point (¼, ¼, ¼) and at the film's own fixed lattice. r²SCAN found the structures, with the middle of a smooth cutoff at 330 eV in the searches and then at 540 eV. HSE06, DD-PBE0 and HISS are single points at those structures, at 510 eV. DD-PBE0 has 1/ε∞ = 0.307 of exact exchange, by the film's calculated ε∞, and HISS is a double range-separated hybrid. An even number of electrons was relaxed without spin, and then tested for a lower magnetic state in r²SCAN, but not in the hybrids. \"HSE06, relaxed\" is no single point, but has each structure converged again in HSE06. At each charge DFT relaxed starting structures about the site. Where a first round of those gave a form of the wanted sort, with an even number of electrons, a learned potential proposed more. The lowest form of that sort was taken, which needn't be the lowest in the cell. Where hops were searched, it then settled, step by step, into any lower minimum that it reaches with its charge kept, either over less than 0.2 eV or, if that minimum is no hop away, by a way no higher than its lowest hop. The film wasn't annealed about it. Only the ion F⁻ was searched, between the film's atoms or in the place of an O that it pushes out. The first starts lay within about 3.5 Å of the chosen O, and were followed wherever they relaxed to. A formation energy has the Fermi level at the same method's conduction edge, counts F from ½F₂ at rest, and has Kumagai and Oba's correction for a charge's images. The edges are from a 2×2×2 mesh through Γ. Electrons that spread over more than a quarter of the atoms are the band's, and give no value. Atoms' charges and spins, lengths and harmonic wavenumbers are r²SCAN's, the last with all but the defect's own atoms held. A free energy adds the ideal gases, those atoms' modes and an O₂'s spin states, less the chosen O's three modes for each O of the film that those atoms include or replace, and no other change in the film's vibrations or edges. To see whether the glass itself had relaxed, each of r²SCAN's forms was undone and relaxed, which can miss a gain. A form one hop away wasn't, and may include one. It's the end of a hop that was recorded, and others may end lower. In, Ga and Zn count as bonded to O, F or N within 2.65, 2.35 and 2.5 Å, and to Cl within 0.35 more. Two anions are bonded within 2.1 Å, or 2.3 with Cl. A metal's count of O leaves out an added O₂. Its bond to O is broken or made if it passes that length by 0.15 Å on both sides. Coordinates are in Å from the middle of the defect's anions, or from the O that has most of a lone hole, as are a form's distances to the chosen site and to other forms. The film's change leaves out any atom that is added or taken out, with its bonds.", "film's_making": "The film is modelled by 8 cubic, periodic and stoichiometric cells of 180 atoms, with no surface and no hydrogen of their own. A learned potential cooled each from a melt, at 10 K/ps from 1,900 to 700 K, at no pressure. r²SCAN relaxed the cells to zero pressure, though a cube keeps a shear stress of about 1 GPa, and aged them: it put a vacancy (neutral, and +2) or a proton at each O, or a hydride beside each metal atom, relaxed, undid that and relaxed again, and kept any form that was over 0.04 eV lower with no O–O or metal–metal bond. A wider search can still find lower ones. A sputtered or ALD film isn't made so, and its structure may differ.", "known_errors": "At 30 sites of ten such defects in three compositions, r²SCAN's search was repeated with up to twice the starts and other random shakes. Of their 55 forms, 51 kept their energy within 0.05 eV. The other four differed by 0.3 to 0.5 eV (20 to 35% of r²SCAN's mean gap), two each way, so a search can miss a lower form. In cells four times as large, relaxed again in r²SCAN at the lower cutoff and with no new search, 55 formation energies moved by 0.13 eV, and 39 levels by 0.12 (root mean squares; both about 9% of that gap). Those of charged added O, of two holes and of two trapped electrons moved by up to 0.5. At the same structures, 16 r²SCAN levels differed in VASP by 0.04 eV, and 47 formation energies by 0.08 (root mean squares; 3 and 6% of that gap).", "lab_check": "No energy or level of this defect in an amorphous film was compared with a measurement, so those and their trends with composition are unchecked. In crystals, the enthalpies of making ZnF₂ and GaF₃ from their metals' oxides and F₂, with O₂ given off, were compared with measured ones, at 298 K and with r²SCAN's harmonic modes. HSE06's were 2.5% off (0.05 eV for each F; a root mean square), within our bar of 0.2 eV, r²SCAN's and DD-PBE0's 3%, and HISS's 6%. HSE06's gap of amorphous InGaZnO₄ is 21% under measured ones, and DD-PBE0's and HISS's are 8 to 9% over.", "cell": {"atoms": "Ga72 O108", "side_Å": 12.95, "film's_density_g/cm³": 5.26}, "site": "cell 1, site 80, an O that was chosen at random, apart from its cell's others", "cell's_gap_eV": {"r²SCAN": 2.5, "HSE06": 3.66, "DD-PBE0": 4.97, "HISS": 4.72, "HSE06, relaxed": 3.69}, "calculated_static_permittivity_in_the_correction": 11.1, "charges": [{"charge": "−1", "starting_structures": "54", "it_is": "a fluoride ion", "its_anions": [{"atom": "F", "its_metals_(and_how_many_O_each_has)": "Ga at 2.03 Å (4 O), Ga at 2.08 Å (5 O)", "Bader_charge_e": -0.8}], "from_the_chosen_site_Å": 5.53, "film's_change": {"furthest_move": "O by 0.31 Å"}, "atoms_within_3.5_Å_xyz": "F 0.00 0.00 0.00; Ga -0.01 -1.77 0.99; Ga -0.72 1.95 -0.05; O -1.56 -1.98 -0.04; O -1.87 1.16 -1.32; Ga -2.36 -0.58 -0.83; O 0.40 -0.54 2.49; O 0.97 2.33 -0.91; O -1.84 1.26 1.56; O 0.42 2.38 1.58; Ga -0.41 1.14 2.71; O 2.75 0.64 0.97; O 1.54 -2.56 0.18; Ga 2.11 2.42 0.59; Ga 2.27 -0.30 2.59", "its_own_atoms'_wavenumbers_cm⁻¹": [351, 262, 241], "formation_energy_eV": {"r²SCAN": -3.48, "HSE06": -3.47, "DD-PBE0": -4.07, "HISS": -4.07, "HSE06, relaxed": -3.49}, "of_which_the_images'_correction_in_r²SCAN_eV": 0.12, "to_add_for_a_free_energy_eV": {"against": "1 bar of F₂", "100 °C": 0.33, "250 °C": 0.45}}], "note_on_the_runs": "A run of rough relaxations has up to four, with the time of all and the steps of the longest.", "run_times": ["rough r²SCAN relaxations of a search, in our DFT code, 16 runs (180 to 181 atoms): 136 to 1,771 s each on 4 vCPUs (AMD EPYC, Intel Xeon).", "relaxations with a learned potential, and not DFT (181 atoms): 5 s on one shared H100.", "r²SCAN relaxation and single point, in our DFT code (181 atoms): 320 s on 8 vCPUs (Intel Xeon).", "single points in HSE06, DD-PBE0, HISS, with the search for lower states, in our DFT code (181 atoms): 52 s on one H100.", "HSE06 relaxation and single point, in our DFT code (181 atoms): 26 s on one H100.", "r²SCAN force constants by finite differences, in our DFT code (181 atoms): 263 s on 8 vCPUs (AMD EPYC).", "the molecule F₂ in each method, with its modes, in our DFT code (2 atoms): 117 s on 8 vCPUs (AMD EPYC).", "r²SCAN force constants by finite differences, in our DFT code (180 atoms): 11 s on one H200.", "rough r²SCAN relaxations of a search, in our DFT code (180 atoms): 8 s on one H200.", "r²SCAN relaxation and single point, in our DFT code (180 atoms): 22 s on one H200.", "single points in HSE06, DD-PBE0, HISS, with the search for lower states, in our DFT code (180 atoms): 41 s on one H200.", "HSE06 relaxation and single point, in our DFT code (180 atoms): 21 s on one H200.", "single points in r²SCAN, HSE06, DD-PBE0, HISS, with the search for lower states, in our DFT code (180 atoms): 126 s on one H200.", "single points in HSE06, with the search for lower states, in our DFT code (180 atoms): 99 s on one H200."]}